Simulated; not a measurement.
{"material": "V₃B₂ on Ge(111)", "family": "metallic compounds on silicon and germanium", "design": {"semiconductor": "Ge", "face": "(111)", "contact": "V3B2"}, "name": "V₃B₂ on Ge(111)", "semiconductor": "Ge", "semiconductor_face": "(111)", "contact": "V3B2", "contact_structure": "relaxed from COD 1510850", "contact_space_group": "P4/mbm", "spin": "none, so any magnetic order is left out", "terminating_element": null, "segregated_element": null, "method": "Periodic cells of alternating semiconductor and contact, each with two interfaces and its own orientation of the contact, which takes the strain. The learned potential PET-MAD chose each cell's endings and arrangement. Our DFT code then relaxed all but the semiconductor's middle in r²SCAN (PAW, 480 eV). A barrier joins r²SCAN's Fermi level to the bulk's HSE06 band edges through the electrostatic potential in that middle, with spin–orbit coupling in the valence edge. It and the interface energy are means of the cell's two interfaces. The interface energy is against the bulk semiconductor and the strained contact, whose strain energy is the learned potential's, at the chemical potentials given, which are in the middle of any range that is left free, and against the pure element for any added atoms. That with no reservoir has each cell at the potentials that favour it least, of those that the two crystals allow. A relaxation has settled once its forces are under 0.12 eV/Å and the next step promises under 0.03 eV, or once they are under 0.35 eV/Å and two steps have gained under 0.03 eV.", "check_against_measurements": {"summary": "This method failed its comparison with measurements on such contacts. Against published barriers of 12 compound contacts on Si and Ge, half of them sputtered nitrides and most with one reading, it was 0.30 eV off (root mean square). The difference between two contacts was 0.36 eV off, which is worse than the 0.26 eV of predicting none, and had the right sign in only 7 of 18 pairs that differ by 0.2 eV or more. Three of the nitrides, including the worst miss, had an amorphous layer at the interface, which the calculation lacks, but it fails without them too. SiGe and interface energies are unchecked. So these values are this method's, and aren't known to be a real contact's.", "properties": {}}, "known_limit": "In the comparison with measurements, six of the seven contacts on Ge whose electron barriers were calculated under 0.35 eV measure 0.49 to 0.60 eV. So a low calculated electron barrier on Ge, or a high one for holes, is probably not a real contact's.", "notes": ["with one cell, the barrier is that of the arrangement found, and another search could give a different one", "every interface is clean and at 0 K; the search lets the outer 3 to 4 Å of each crystal mix, which for a reactive metal can take up most or all of the contact, as that may be only 11 Å thick", "the search is short and can miss the lowest arrangement, and the barriers have no image lowering or band bending", "the k-mesh is shifted to leave out the zone's centre, so states at a band's very edge aren't sampled; a negative barrier means that the Fermi level lies in the band, and its size is rough", "VASP supplied the band edges' small steps from the k-mesh to the true extrema, and the spin–orbit shift"], "caution": "Some of these results are doubtful; see the notes after them.", "electron_barrier_eV": 0.66, "hole_barrier_eV": -0.01, "hse06_band_gap_eV": 0.65, "interface_energy_J_per_m2": 1.55, "interface_energy_with_no_reservoir_J_per_m2": 2.24, "values_are": "means over the cells", "cells_without_a_result": 0, "barrier_standard_error_eV": 0.14, "barrier_standard_error_is": "from the 0.14 eV by which such a contact's cells usually scatter", "chemical_potentials_against_the_elements_eV": {"Ge": 0.0, "V": -0.66, "B": -0.99}, "cells": [{"contact_face": "(100)", "contact_strains_percent": [2.1, -4.4], "area_angstrom2": 83.7, "formula": "B50Ge91V86", "electron_barrier_eV": 0.66, "hole_barrier_eV": -0.01, "interface_energy_J_per_m2": 1.55, "rough_electron_barriers_at_the_semiconductors_upper_and_lower_faces_from_the_field_in_its_middle_eV": [0.75, 0.58], "k_mesh": [4, 4, 1], "largest_force_eV_per_angstrom": 0.065, "relaxation_settled": true, "thickest_mixed_layer_angstrom": 0.2, "contact_atoms": 136, "contact_atoms_over_3.6_angstrom_from_the_semiconductors": 93, "structure_from_the_learned_potential": {"lattice_angstrom": [[-8.027, 0.0, 0.0], [2.007, -10.427, 0.0], [0.945, -2.308, 39.765]], "species": ["V", "V", "V", "V", "V", "B", "B", "B", "B", "B", "V", "V", "V", "V", "V", "B", "B", "B", "B", "B", "V", "V", "V", "V", "V", "V", "V", "V", "V", "V", "Ge", "Ge", "Ge", "Ge", "Ge", "Ge", "Ge", "Ge", "Ge", "Ge", "Ge", "Ge", "Ge", "Ge", "Ge", "Ge", "Ge", "Ge", "Ge", "Ge", "Ge", "Ge", "Ge", "Ge", "Ge", "Ge", "Ge", "Ge", "Ge", "Ge", "Ge", "Ge", "Ge", "Ge", "Ge", "Ge", "Ge", "Ge", "Ge", "Ge", "Ge", "Ge", "Ge", "Ge", "Ge", "Ge", "Ge", "Ge", "Ge", "Ge", "Ge", "Ge", "Ge", "Ge", "Ge", "Ge", "Ge", "Ge", "Ge", "Ge", "Ge", "Ge", "Ge", "Ge", "Ge", "Ge", "Ge", "Ge", "Ge", "Ge", "Ge", "Ge", "Ge", "Ge", "Ge", "Ge", "Ge", "Ge", "Ge", "Ge", "Ge", "Ge", "Ge", "Ge", "Ge", "Ge", "Ge", "Ge", "V", "Ge", "Ge", "Ge", "V", "V", "V", "V", "V", "V", "V", "V", "V", "V", "B", "B", "B", "B", "B", "V", "V", "V", "V", "V", "B", "B", "B", "B", "B", "V", "V", "V", "V", "V", "V", "V", "V", "V", "V", "B", "B", "B", "B", "B", "V", "V", "V", "V", "V", "B", "B", "B", "B", "B", "V", "V", "V", "V", "V", "V", "V", "V", "V", "V", "B", "B", "B", "B", "B", "V", "V", "V", "V", "V", "B", "B", "B", "B", "B", "V", "V", "V", "V", "V", "V", "V", "V", "V", "V", "B", "B", "B", "B", "B", "V", "V", "V", "V", "V", "B", "B", "B", "B", "B", "V", "V", "V", "V", "V"], "cartesian_positions_angstrom": [[-2.682, -1.261, -15.247], [-0.674, -3.347, -15.243], [-6.688, -5.434, -15.227], [-2.685, -9.598, -15.225], [-4.676, -7.514, -15.2], [-0.85, -5.593, -14.814], [-4.86, -1.427, -14.81], [-2.866, -3.508, -14.807], [1.175, -7.684, -14.803], [-4.854, -9.77, -14.779], [-0.378, -9.304, -14.133], [-0.379, -0.967, -14.118], [-2.403, -7.205, -14.108], [-6.398, -3.045, -14.112], [-4.4, -5.124, -14.096], [-1.937, -2.568, -13.661], [-3.946, -0.481, -13.651], [0.059, -4.655, -13.63], [-5.938, -6.752, -13.602], [-3.953, -8.831, -13.555], [-0.058, -6.845, -13.21], [-2.066, -4.742, -13.183], [-6.09, -8.951, -13.167], [-4.064, -2.646, -13.151], [-6.077, -0.626, -13.157], [-2.158, -9.114, -12.415], [-0.199, -2.856, -12.406], [-2.226, -0.826, -12.399], [-6.244, -4.958, -12.391], [-4.259, -7.01, -12.192], [-1.935, -6.798, -11.492], [-3.999, -4.628, -11.455], [0.039, -8.92, -11.473], [-0.024, -0.573, -11.232], [-6.007, -2.652, -11.201], [-4.295, -9.267, -11.222], [-0.323, -5.058, -11.017], [-6.509, -7.079, -10.97], [-4.271, -0.784, -10.916], [-2.25, -2.972, -10.921], [-3.991, -6.917, -8.923], [0.006, -0.052, -8.678], [-6.021, -3.409, -8.678], [0.144, -6.902, -8.682], [-4.065, -0.066, -8.52], [-2.047, -3.461, -8.493], [0.01, -9.266, -7.865], [-4.048, -9.209, -7.843], [-1.992, -5.849, -7.845], [-5.907, -5.742, -7.797], [0.002, -2.321, -7.764], [-4.058, -2.341, -7.696], [0.0, -2.317, -5.325], [0.0, -9.268, -5.325], [-4.013, -2.317, -5.325], [-4.013, -9.268, -5.325], [-6.02, -5.793, -5.325], [-2.007, -5.793, -5.325], [-6.02, -1.158, -4.506], [-6.02, -8.11, -4.506], [-2.007, -1.158, -4.506], [-2.007, -8.11, -4.506], [-4.013, -4.634, -4.506], [0.0, -4.634, -4.506], [-6.02, -1.158, -2.048], [-6.02, -8.11, -2.048], [-2.007, -1.158, -2.048], [-2.007, -8.11, -2.048], [-4.013, -4.634, -2.048], [0.0, -4.634, -2.048], [-4.013, 0.0, -1.229], [-4.013, -6.951, -1.229], [0.0, 0.0, -1.229], [0.0, -6.951, -1.229], [-2.007, -3.476, -1.229], [-6.02, -3.476, -1.229], [-4.013, 0.0, 1.229], [-4.013, -6.951, 1.229], [0.0, 0.0, 1.229], [0.0, -6.951, 1.229], [-2.007, -3.476, 1.229], [-6.02, -3.476, 1.229], [0.0, -9.268, 2.048], [-2.007, -5.793, 2.048], [-4.013, -9.268, 2.048], [-6.02, -5.793, 2.048], [0.0, -2.317, 2.048], [-4.013, -2.317, 2.048], [0.0, -9.268, 4.506], [-2.007, -5.793, 4.506], [-4.013, -9.268, 4.506], [-6.02, -5.793, 4.506], [0.0, -2.317, 4.506], [-4.013, -2.317, 4.506], [-6.02, -8.11, 5.325], [0.0, -4.634, 5.325], [-2.007, -8.11, 5.325], [-4.013, -4.634, 5.325], [-6.02, -1.158, 5.325], [-2.007, -1.158, 5.325], [-6.033, -8.053, 7.72], [-1.958, -8.073, 7.751], [-4.109, -4.697, 7.783], [-1.974, -1.13, 7.843], [-0.005, -4.652, 7.847], [-5.978, -1.239, 7.846], [-5.929, -10.339, 8.533], [-2.123, -3.492, 8.58], [-1.991, -10.367, 8.603], [-3.998, -7.046, 8.627], [0.012, -6.966, 8.721], [-6.037, -3.545, 8.913], [-3.314, -3.451, 10.87], [-5.798, -9.562, 10.916], [-1.422, -5.564, 11.039], [-1.782, -9.804, 11.078], [-5.506, -1.218, 11.195], [-3.928, -7.814, 11.132], [0.322, -7.597, 11.186], [-5.931, -5.879, 11.364], [-1.868, -1.601, 11.416], [0.095, -3.674, 11.424], [-5.585, -3.49, 12.121], [-3.635, -5.514, 12.31], [-7.675, -1.344, 12.31], [-1.743, -7.646, 12.418], [0.308, -9.77, 12.443], [-3.792, -9.859, 13.063], [-3.765, -1.531, 13.11], [-5.787, -7.816, 13.104], [0.235, -5.717, 13.147], [-1.782, -3.644, 13.155], [0.104, -7.894, 13.502], [-5.909, -1.656, 13.494], [-3.927, -3.729, 13.552], [-1.903, -5.809, 13.575], [-5.913, -9.998, 13.583], [-5.463, -5.352, 14.045], [0.568, -3.27, 14.05], [-1.45, -1.196, 14.081], [-3.48, -7.42, 14.084], [-1.475, -9.519, 14.096], [-5.015, -0.712, 14.713], [1.02, -6.975, 14.746], [-3.013, -2.798, 14.748], [-5.001, -9.062, 14.75], [-0.993, -4.879, 14.768], [-5.19, -2.965, 15.142], [-7.18, -0.888, 15.161], [0.842, -9.217, 15.179], [-1.165, -7.132, 15.181], [-3.182, -5.045, 15.177], [-5.174, -7.136, 15.951], [0.848, -5.048, 15.943], [-3.17, -9.22, 15.948], [-1.168, -2.964, 15.951], [-3.177, -0.877, 15.948], [-1.009, -9.065, 16.353], [-3.016, -6.981, 16.352], [-1.009, -0.726, 16.346], [-5.028, -4.896, 16.339], [-7.033, -2.814, 16.335], [0.562, -7.435, 16.991], [-1.45, -5.348, 16.994], [-5.458, -9.524, 16.992], [-3.462, -3.262, 16.988], [-5.461, -1.181, 16.98], [-5.907, -5.808, 17.612], [0.113, -3.723, 17.61], [-3.9, -7.894, 17.617], [-1.895, -1.637, 17.614], [-1.895, -9.979, 17.616], [0.275, -9.824, 18.018], [-1.733, -7.737, 18.021], [-7.751, -1.482, 18.013], [-3.741, -5.65, 18.017], [-5.746, -3.564, 18.011], [-5.744, -7.738, 18.824], [0.275, -5.652, 18.821], [-3.739, -9.823, 18.824], [-1.732, -3.566, 18.822], [-3.74, -1.481, 18.821], [0.112, -7.894, 19.224], [-1.896, -5.808, 19.223], [-5.908, -9.98, 19.224], [-3.903, -3.722, 19.221], [-5.908, -1.637, 19.221], [-5.463, -5.35, 19.854], [0.558, -3.264, 19.852], [-3.457, -7.437, 19.858], [-1.45, -1.18, 19.854], [-1.45, -9.522, 19.858], [1.003, -6.977, 20.487], [-1.004, -4.891, 20.485], [-5.017, -9.063, 20.489], [-3.012, -2.805, 20.485], [-5.018, -0.721, 20.489], [0.837, -9.223, 20.889], [-1.17, -7.137, 20.89], [-7.188, -0.881, 20.89], [-3.177, -5.052, 20.887], [-5.183, -2.966, 20.887], [-5.179, -7.137, 21.695], [0.84, -5.05, 21.69], [-3.174, -9.222, 21.699], [-1.167, -2.963, 21.689], [-3.174, -0.877, 21.696], [-1.007, -9.062, 22.099], [-3.014, -6.979, 22.099], [-1.004, -0.721, 22.095], [-5.02, -4.892, 22.094], [-7.025, -2.806, 22.094], [0.556, -7.439, 22.717], [-1.455, -5.353, 22.714], [-5.459, -9.525, 22.724], [-3.463, -3.264, 22.715], [-5.467, -1.18, 22.728], [-5.902, -5.806, 23.362], [0.119, -3.718, 23.359], [-3.894, -7.891, 23.374], [-1.891, -1.63, 23.36], [-1.888, -9.973, 23.373], [0.275, -9.821, 23.76], [-1.741, -7.738, 23.769], [-7.752, -1.485, 23.765], [-3.747, -5.653, 23.762], [-5.751, -3.57, 23.764]]}, "structure_relaxed_in_r2scan": {"lattice_angstrom": [[-8.027, 0.0, 0.0], [2.007, -10.427, 0.0], [0.957, -2.306, 39.738]], "species": ["V", "V", "V", "V", "V", "B", "B", "B", "B", "B", "V", "V", "V", "V", "V", "B", "B", "B", "B", "B", "V", "V", "V", "V", "V", "V", "V", "V", "V", "V", "Ge", "Ge", "Ge", "Ge", "Ge", "Ge", "Ge", "Ge", "Ge", "Ge", "Ge", "Ge", "Ge", "Ge", "Ge", "Ge", "Ge", "Ge", "Ge", "Ge", "Ge", "Ge", "Ge", "Ge", "Ge", "Ge", "Ge", "Ge", "Ge", "Ge", "Ge", "Ge", "Ge", "Ge", "Ge", "Ge", "Ge", "Ge", "Ge", "Ge", "Ge", "Ge", "Ge", "Ge", "Ge", "Ge", "Ge", "Ge", "Ge", "Ge", "Ge", "Ge", "Ge", "Ge", "Ge", "Ge", "Ge", "Ge", "Ge", "Ge", "Ge", "Ge", "Ge", "Ge", "Ge", "Ge", "Ge", "Ge", "Ge", "Ge", "Ge", "Ge", "Ge", "Ge", "Ge", "Ge", "Ge", "Ge", "Ge", "Ge", "Ge", "Ge", "Ge", "Ge", "Ge", "Ge", "Ge", "Ge", "V", "Ge", "Ge", "Ge", "V", "V", "V", "V", "V", "V", "V", "V", "V", "V", "B", "B", "B", "B", "B", "V", "V", "V", "V", "V", "B", "B", "B", "B", "B", "V", "V", "V", "V", "V", "V", "V", "V", "V", "V", "B", "B", "B", "B", "B", "V", "V", "V", "V", "V", "B", "B", "B", "B", "B", "V", "V", "V", "V", "V", "V", "V", "V", "V", "V", "B", "B", "B", "B", "B", "V", "V", "V", "V", "V", "B", "B", "B", "B", "B", "V", "V", "V", "V", "V", "V", "V", "V", "V", "V", "B", "B", "B", "B", "B", "V", "V", "V", "V", "V", "B", "B", "B", "B", "B", "V", "V", "V", "V", "V"], "cartesian_positions_angstrom": [[-2.705, -1.257, -15.208], [-0.693, -3.343, -15.212], [-6.704, -5.438, -15.202], [-2.71, -9.595, -15.185], [-4.698, -7.513, -15.166], [-0.863, -5.588, -14.793], [-4.873, -1.43, -14.781], [-2.871, -3.507, -14.776], [1.164, -7.684, -14.783], [-4.875, -9.775, -14.756], [-0.412, -9.309, -14.119], [-0.412, -0.962, -14.097], [-2.422, -7.208, -14.093], [-6.427, -3.05, -14.111], [-4.419, -5.126, -14.087], [-1.96, -2.569, -13.611], [-3.978, -0.492, -13.6], [0.049, -4.658, -13.618], [-5.954, -6.758, -13.558], [-3.984, -8.833, -13.523], [-0.078, -6.855, -13.204], [-2.08, -4.76, -13.149], [-6.127, -8.964, -13.138], [-4.096, -2.669, -13.122], [-6.117, -0.656, -13.133], [-2.179, -9.093, -12.4], [-0.169, -2.867, -12.393], [-2.217, -0.795, -12.359], [-6.26, -4.941, -12.382], [-4.288, -7.003, -12.05], [-1.948, -6.802, -11.477], [-4.027, -4.635, -11.46], [0.011, -8.885, -11.489], [-0.016, -0.607, -11.198], [-6.017, -2.677, -11.118], [-4.336, -9.285, -11.271], [-0.339, -5.072, -10.97], [-6.531, -7.057, -10.948], [-4.296, -0.802, -10.971], [-2.254, -2.988, -10.975], [-3.983, -6.939, -8.96], [0.036, -0.05, -8.662], [-5.998, -3.402, -8.628], [0.167, -6.892, -8.599], [-4.058, -0.066, -8.556], [-2.032, -3.481, -8.54], [0.019, -9.274, -7.868], [-4.026, -9.2, -7.838], [-2.001, -5.86, -7.844], [-5.856, -5.75, -7.791], [0.004, -2.329, -7.768], [-4.018, -2.329, -7.702], [0.0, -2.317, -5.325], [0.0, -9.268, -5.325], [-4.013, -2.317, -5.325], [-4.013, -9.268, -5.325], [-6.02, -5.793, -5.325], [-2.007, -5.793, -5.325], [-6.02, -1.158, -4.506], [-6.02, -8.11, -4.506], [-2.007, -1.158, -4.506], [-2.007, -8.11, -4.506], [-4.013, -4.634, -4.506], [0.0, -4.634, -4.506], [-6.02, -1.158, -2.048], [-6.02, -8.11, -2.048], [-2.007, -1.158, -2.048], [-2.007, -8.11, -2.048], [-4.013, -4.634, -2.048], [0.0, -4.634, -2.048], [-4.013, 0.0, -1.229], [-4.013, -6.951, -1.229], [0.0, 0.0, -1.229], [0.0, -6.951, -1.229], [-2.007, -3.476, -1.229], [-6.02, -3.476, -1.229], [-4.013, 0.0, 1.229], [-4.013, -6.951, 1.229], [0.0, 0.0, 1.229], [0.0, -6.951, 1.229], [-2.007, -3.476, 1.229], [-6.02, -3.476, 1.229], [0.0, -9.268, 2.048], [-2.007, -5.793, 2.048], [-4.013, -9.268, 2.048], [-6.02, -5.793, 2.048], [0.0, -2.317, 2.048], [-4.013, -2.317, 2.048], [0.0, -9.268, 4.506], [-2.007, -5.793, 4.506], [-4.013, -9.268, 4.506], [-6.02, -5.793, 4.506], [0.0, -2.317, 4.506], [-4.013, -2.317, 4.506], [-6.02, -8.11, 5.325], [0.0, -4.634, 5.325], [-2.007, -8.11, 5.325], [-4.013, -4.634, 5.325], [-6.02, -1.158, 5.325], [-2.007, -1.158, 5.325], [-6.034, -8.08, 7.714], [-1.94, -8.096, 7.757], [-4.133, -4.707, 7.79], [-1.987, -1.164, 7.851], [0.015, -4.669, 7.846], [-5.994, -1.265, 7.83], [-5.933, -10.366, 8.537], [-2.121, -3.547, 8.555], [-2.017, -10.403, 8.6], [-3.994, -7.071, 8.591], [0.04, -6.986, 8.748], [-6.024, -3.544, 8.936], [-3.34, -3.473, 10.885], [-5.774, -9.557, 10.927], [-1.434, -5.532, 11.041], [-1.776, -9.775, 11.073], [-5.488, -1.162, 11.254], [-3.929, -7.796, 11.093], [0.318, -7.585, 11.24], [-5.932, -5.865, 11.375], [-1.862, -1.642, 11.463], [0.09, -3.664, 11.427], [-5.59, -3.457, 12.023], [-3.645, -5.538, 12.346], [-7.684, -1.34, 12.32], [-1.746, -7.636, 12.412], [0.306, -9.768, 12.423], [-3.772, -9.825, 13.075], [-3.756, -1.504, 13.11], [-5.79, -7.784, 13.089], [0.23, -5.694, 13.135], [-1.786, -3.626, 13.174], [0.103, -7.884, 13.514], [-5.904, -1.638, 13.491], [-3.933, -3.71, 13.528], [-1.903, -5.801, 13.581], [-5.902, -9.979, 13.568], [-5.461, -5.335, 14.054], [0.564, -3.246, 14.06], [-1.443, -1.172, 14.104], [-3.465, -7.416, 14.089], [-1.466, -9.511, 14.099], [-5.013, -0.696, 14.72], [1.015, -6.963, 14.746], [-3.026, -2.788, 14.753], [-5.009, -9.046, 14.747], [-1.0, -4.874, 14.772], [-5.192, -2.955, 15.136], [-7.18, -0.878, 15.154], [0.845, -9.21, 15.17], [-1.164, -7.123, 15.181], [-3.186, -5.034, 15.176], [-5.177, -7.126, 15.944], [0.846, -5.034, 15.938], [-3.172, -9.211, 15.946], [-1.174, -2.956, 15.947], [-3.178, -0.869, 15.944], [-1.01, -9.056, 16.351], [-3.02, -6.971, 16.349], [-1.011, -0.714, 16.347], [-5.031, -4.886, 16.336], [-7.035, -2.803, 16.331], [0.559, -7.424, 16.988], [-1.45, -5.337, 16.998], [-5.462, -9.513, 16.994], [-3.463, -3.252, 16.988], [-5.462, -1.169, 16.979], [-5.911, -5.8, 17.614], [0.112, -3.718, 17.614], [-3.902, -7.886, 17.619], [-1.898, -1.63, 17.62], [-1.897, -9.972, 17.62], [0.274, -9.807, 18.016], [-1.735, -7.722, 18.016], [-7.754, -1.47, 18.01], [-3.743, -5.637, 18.015], [-5.748, -3.548, 18.008], [-5.746, -7.723, 18.822], [0.274, -5.638, 18.822], [-3.74, -9.808, 18.824], [-1.733, -3.552, 18.822], [-3.74, -1.464, 18.822], [0.11, -7.89, 19.22], [-1.898, -5.803, 19.222], [-5.909, -9.975, 19.222], [-3.904, -3.715, 19.218], [-5.91, -1.633, 19.219], [-5.467, -5.344, 19.854], [0.552, -3.26, 19.855], [-3.462, -7.432, 19.857], [-1.456, -1.173, 19.856], [-1.456, -9.517, 19.858], [0.995, -6.973, 20.49], [-1.013, -4.885, 20.491], [-5.025, -9.06, 20.493], [-3.02, -2.8, 20.49], [-5.028, -0.716, 20.493], [0.831, -9.224, 20.89], [-1.176, -7.136, 20.89], [-7.196, -0.883, 20.889], [-3.184, -5.051, 20.89], [-5.19, -2.966, 20.89], [-5.186, -7.138, 21.696], [0.832, -5.05, 21.693], [-3.181, -9.224, 21.701], [-1.175, -2.964, 21.694], [-3.182, -0.878, 21.702], [-1.013, -9.056, 22.097], [-3.019, -6.974, 22.097], [-1.012, -0.716, 22.092], [-5.027, -4.889, 22.091], [-7.033, -2.803, 22.093], [0.548, -7.436, 22.715], [-1.461, -5.352, 22.715], [-5.466, -9.526, 22.721], [-3.47, -3.263, 22.716], [-5.474, -1.179, 22.73], [-5.909, -5.807, 23.362], [0.108, -3.718, 23.365], [-3.901, -7.893, 23.372], [-1.901, -1.632, 23.365], [-1.896, -9.971, 23.379], [0.27, -9.818, 23.764], [-1.749, -7.733, 23.776], [-7.764, -1.484, 23.77], [-3.755, -5.65, 23.77], [-5.761, -3.568, 23.767]]}}], "notes_on_the_results": {"notes": ["at hole barriers under 0.02 eV the Fermi level is inside r²SCAN's own valence band, whose holes may hold the barrier up", "the search could add or remove atoms at the chemical potentials given, as if from a reservoir, and the interface energy includes what that gained; had the two crystals been their only source, with pure elements left over, the same cells would give 2.24 J/m², or less if those elements reacted in turn"]}, "run_times": ["structure search with the learned potential PET-MAD, 2 runs (227 to 280 atoms): 1,449 to 1,635 s each on 16 vCPUs (AMD EPYC).", "r²SCAN relaxation in our DFT code (227 atoms): 537 s on 16 vCPUs (AMD EPYC).", "r²SCAN single point in our DFT code (227 atoms): 668 s on 60 vCPUs (AMD EPYC)."]}